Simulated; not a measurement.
{"material": "amorphous Nb₀.₇Tm₀.₃O₂.₂ on Si", "family": "amorphous insulators on silicon, germanium and other cubic channels", "design": {"channel": "Si", "host": "Nb", "guest": "Tm", "share": 0.3, "nitrogen": 0}, "what": "one periodic stack of amorphous Nb₀.₇Tm₀.₃O₂.₂ and Si(001), with two interfaces", "formula": "Nb24Tm10O91Si88", "method": "A stack is periodic, with two abrupt interfaces on Si(001), and has no native oxide, interlayer, hydrogen or fixed charge. The insulator has just enough extra anions to take the electrons of the faces' cut bonds. The insulator was melted and quenched between the faces by the learned potential PET-MAD, with every mass set to 25 u, under restraints that keep the channel whole, its back bonds free of anions, the anions apart and the film unpolarised. Then r²SCAN relaxed it for up to about eight steps at one k-point, with the channel's inner planes held, and lined up the two sides by the potentials at their atoms. The insulator's edges are medians over 6 cells of the glass alone, which PET-MAD quenched and r²SCAN relaxed. They are from PBE0 with 1/ε∞ of exact exchange, in one snapshot of PET-MAD's zero-point and 300 K vibrations. The channel's edges are HSE06's at r²SCAN's lattice, with the valence edge raised as spin–orbit coupling raises r²SCAN's. The code is our DFT code, but for the channel's lattice and spin–orbit shift and the glass's ε∞, which are VASP's.", "check_against_measurements": {"summary": "This method failed its check, against internal photoemission from one group on 12 channels and photoemission from seven groups on silicon. Between channels, a change in the insulator's conduction edge over the channel's valence edge was 0.68 eV off (root mean square), where 0.5 was allowed and predicting no change gives 0.70. A change of insulator was 0.69 eV off for electrons, against 0.64, and 0.87 for holes, against 0.92. Without silica, both were about twice as far off as predicting no change. Against internal photoemission, the conduction edges of insulators other than silica lay 0.5 eV too low on silicon, on average, and 0.5 eV too high on germanium. Barriers for holes were 0.7 eV too high on average, and Al₂O₃'s and HfO₂'s on silicon 0.9 to 2.3 eV too high. Nine of the alloy channels weren't compared, SiGe among them. The channel's gap, which the barrier for electrons subtracts, is unchecked, as are the density, the permittivity and the bonds.", "properties": {}}, "known_limit": "Where our DFT code holds a lanthanide's 4f shell in the core, it uses pslibrary's PAW files with an added f projector. That projector was set by agreement with VASP, so a repeat in VASP isn't wholly independent.", "caveats": ["The potential feels no long-range field, and it sets where the ions near the interface end up, and so the interface's dipole. Melting eight pairs again in r²SCAN moved their mean barriers by up to 0.7 eV, and the standard errors leave that out.", "A stack has a gap if r²SCAN gives it over 0.3 eV at its one k-point. The others are averaged in, and the mean is unsound if they are the majority.", "The learned potential treated Tm as Lu. DFT has Tm with its 4f shell in the core, so the edges leave out any 4f levels.", "By our own rule, a cell is partly crystallised if its cations' strongest Bragg peak is over half a perfect crystal's. Glassy ones have 0.15 to 0.4 of it, and some lie between.", "The hybrid's gaps of these glasses can miss those of real films by about 2 eV either way. Silica's is 9.9 eV against a measured 8.9 (Afanas'ev and Stesmans, 2000)."], "this_stack": {"electron_barrier_ev": 0.8, "hole_barrier_ev": 3.516, "r2scan_gap_at_one_k_point_ev": 0.847}, "mean_of_all_stacks": {"electron_barrier_ev": null, "hole_barrier_ev": null, "percent_with_a_gap": 40.0}, "partly_crystallised": false, "strongest_bragg_peak_of_the_cations": 0.318, "mean_atom_of_the_channel_faces": {"bonds_to_insulator_anions": 2.0, "bonds_to_insulator_cations": 0.0, "bonds_along_the_face": 0.0, "share_with_under_four_bonds": 0.0}, "largest_force_left_ev_angstrom": 0.096, "quench_ps": 14.4, "structure_from_learned_potential": {"lattice_angstrom": [[10.88, 0.0, 0.0], [0.0, 10.88, 0.0], [0.0, 0.0, 31.839]], "sites_fractional": [["Si", 0.022, 0.0206, 0.4256], ["Si", 0.2245, 0.2282, 0.4247], ["Si", 0.9831, 0.4712, 0.4317], ["Si", 0.271, 0.7705, 0.4332], ["Si", 0.482, 0.9777, 0.4348], ["Si", 0.7705, 0.2687, 0.43], ["Si", 0.5347, 0.5186, 0.4184], ["Si", 0.727, 0.7305, 0.4232], ["Si", 0.1199, 0.3736, 0.384], ["Si", 0.3788, 0.1206, 0.388], ["Si", 0.1341, 0.8765, 0.3855], ["Si", 0.372, 0.6268, 0.3869], ["Si", 0.6378, 0.3702, 0.3809], ["Si", 0.8734, 0.1248, 0.3859], ["Si", 0.6182, 0.8777, 0.3852], ["Si", 0.8827, 0.6223, 0.3874], ["Si", 0.9968, 0.2481, 0.3414], ["Si", 0.2547, 0.0012, 0.3421], ["Si", 0.0038, 0.7505, 0.3438], ["Si", 0.2487, 0.5006, 0.3431], ["Si", 0.5, 0.2472, 0.3429], ["Si", 0.7479, 0.0003, 0.3431], ["Si", 0.496, 0.7506, 0.3421], ["Si", 0.7583, 0.5036, 0.341], ["Si", 0.125, 0.125, 0.299], ["Si", 0.375, 0.375, 0.299], ["Si", 0.125, 0.625, 0.299], ["Si", 0.375, 0.875, 0.299], ["Si", 0.625, 0.125, 0.299], ["Si", 0.875, 0.375, 0.299], ["Si", 0.625, 0.625, 0.299], ["Si", 0.875, 0.875, 0.299], ["Si", 0.0, 0.0, 0.2563], ["Si", 0.25, 0.25, 0.2563], ["Si", 0.0, 0.5, 0.2563], ["Si", 0.25, 0.75, 0.2563], ["Si", 0.5, 0.0, 0.2563], ["Si", 0.75, 0.25, 0.2563], ["Si", 0.5, 0.5, 0.2563], ["Si", 0.75, 0.75, 0.2563], ["Si", 0.125, 0.375, 0.2136], ["Si", 0.375, 0.125, 0.2136], ["Si", 0.125, 0.875, 0.2136], ["Si", 0.375, 0.625, 0.2136], ["Si", 0.625, 0.375, 0.2136], ["Si", 0.875, 0.125, 0.2136], ["Si", 0.625, 0.875, 0.2136], ["Si", 0.875, 0.625, 0.2136], ["Si", 0.0, 0.25, 0.1709], ["Si", 0.25, 0.0, 0.1709], ["Si", 0.0, 0.75, 0.1709], ["Si", 0.25, 0.5, 0.1709], ["Si", 0.5, 0.25, 0.1709], ["Si", 0.75, 0.0, 0.1709], ["Si", 0.5, 0.75, 0.1709], ["Si", 0.75, 0.5, 0.1709], ["Si", 0.125, 0.125, 0.1281], ["Si", 0.375, 0.375, 0.1281], ["Si", 0.125, 0.625, 0.1281], ["Si", 0.375, 0.875, 0.1281], ["Si", 0.625, 0.125, 0.1281], ["Si", 0.875, 0.375, 0.1281], ["Si", 0.625, 0.625, 0.1281], ["Si", 0.875, 0.875, 0.1281], ["Si", 0.9986, 0.999, 0.0861], ["Si", 0.2508, 0.2475, 0.0851], ["Si", 0.9948, 0.5027, 0.085], ["Si", 0.2465, 0.7537, 0.0847], ["Si", 0.4989, 0.9995, 0.0839], ["Si", 0.7482, 0.2508, 0.0852], ["Si", 0.4944, 0.5055, 0.0873], ["Si", 0.7495, 0.7492, 0.0862], ["Si", 0.1172, 0.372, 0.0449], ["Si", 0.3737, 0.1216, 0.0397], ["Si", 0.1173, 0.873, 0.0416], ["Si", 0.3701, 0.6272, 0.0431], ["Si", 0.6193, 0.3814, 0.0461], ["Si", 0.8686, 0.1181, 0.0437], ["Si", 0.6223, 0.8673, 0.0431], ["Si", 0.87, 0.6273, 0.0415], ["Si", 0.0151, 0.2227, 0.0043], ["Si", 0.221, 0.0165, 0.999], ["Si", 0.9733, 0.7686, 0.9971], ["Si", 0.2562, 0.4832, 0.0043], ["Si", 0.4729, 0.2854, 0.0043], ["Si", 0.7636, 0.9729, 0.0012], ["Si", 0.5147, 0.7263, 0.9995], ["Si", 0.7205, 0.5202, 0.0021], ["O", 0.0526, 0.5061, 0.4739], ["O", 0.0282, 0.9373, 0.572], ["O", 0.9584, 0.5109, 0.9066], ["O", 0.1081, 0.1309, 0.8289], ["O", 0.5156, 0.0396, 0.6664], ["O", 0.8824, 0.2847, 0.727], ["O", 0.3063, 0.9829, 0.8593], ["Nb", 0.4393, 0.2693, 0.7674], ["O", 0.9588, 0.7493, 0.6396], ["O", 0.7124, 0.2184, 0.4742], ["O", 0.4654, 0.7721, 0.9548], ["O", 0.4975, 0.0678, 0.9067], ["Nb", 0.236, 0.0157, 0.8032], ["Tm", 0.5582, 0.6877, 0.9047], ["O", 0.7299, 0.0023, 0.6431], ["O", 0.2768, 0.2861, 0.4694], ["O", 0.3507, 0.9336, 0.7712], ["Nb", 0.648, 0.9121, 0.6937], ["O", 0.815, 0.4388, 0.8247], ["O", 0.9095, 0.7293, 0.5229], ["O", 0.7117, 0.1981, 0.5727], ["O", 0.1935, 0.742, 0.8946], ["Tm", 0.9093, 0.6518, 0.6963], ["O", 0.1839, 0.4916, 0.8738], ["O", 0.0272, 0.7111, 0.9551], ["O", 0.2827, 0.2441, 0.8993], ["O", 0.7882, 0.4959, 0.6747], ["O", 0.5271, 0.27, 0.957], ["O", 0.7474, 0.2895, 0.8916], ["O", 0.5639, 0.3967, 0.7821], ["Nb", 0.9496, 0.6915, 0.583], ["Tm", 0.6893, 0.9535, 0.7955], ["Nb", 0.1477, 0.9497, 0.6998], ["O", 0.5665, 0.8746, 0.7521], ["Nb", 0.4094, 0.7995, 0.7338], ["O", 0.2545, 0.1102, 0.609], ["O", 0.206, 0.3226, 0.6524], ["Nb", 0.5975, 0.1157, 0.6222], ["O", 0.4462, 0.5951, 0.8607], ["O", 0.1141, 0.7072, 0.5624], ["Tm", 0.4369, 0.9033, 0.533], ["O", 0.2628, 0.0692, 0.6911], ["Nb", 0.6496, 0.138, 0.5244], ["O", 0.1282, 0.8716, 0.8226], ["Tm", 0.0727, 0.8561, 0.5106], ["O", 0.1545, 0.45, 0.5772], ["Nb", 0.952, 0.1224, 0.8556], ["O", 0.932, 0.5286, 0.5933], ["O", 0.243, 0.8066, 0.7136], ["O", 0.9443, 0.2989, 0.634], ["Nb", 0.8707, 0.3661, 0.92], ["O", 0.7616, 0.8001, 0.4657], ["Tm", 0.9208, 0.0897, 0.7478], ["O", 0.9795, 0.0136, 0.6893], ["Nb", 0.2114, 0.9545, 0.5894], ["O", 0.7727, 0.4481, 0.9618], ["O", 0.5247, 0.0249, 0.4815], ["Nb", 0.6662, 0.0089, 0.8994], ["O", 0.8655, 0.2118, 0.8059], ["O", 0.6338, 0.6054, 0.8066], ["O", 0.9494, 0.2736, 0.9622], ["O", 0.5891, 0.7789, 0.5304], ["Nb", 0.4467, 0.2302, 0.9054], ["O", 0.1124, 0.0216, 0.7567], ["O", 0.9748, 0.9555, 0.4671], ["O", 0.7455, 0.0118, 0.7337], ["Tm", 0.1686, 0.5618, 0.5217], ["Nb", 0.4672, 0.5394, 0.8066], ["O", 0.3491, 0.4886, 0.5279], ["Nb", 0.0728, 0.4235, 0.6259], ["O", 0.7547, 0.7878, 0.6893], ["O", 0.6287, 0.622, 0.4362], ["O", 0.801, 0.8085, 0.5847], ["O", 0.3141, 0.1788, 0.7986], ["O", 0.6185, 0.6201, 0.9822], ["Nb", 0.406, 0.3588, 0.4997], ["O", 0.6569, 0.0827, 0.8447], ["O", 0.5003, 0.4351, 0.4597], ["Tm", 0.9166, 0.9373, 0.6285], ["O", 0.0572, 0.9975, 0.8932], ["Nb", 0.1979, 0.9143, 0.898], ["O", 0.1216, 0.1261, 0.9897], ["O", 0.3978, 0.2682, 0.7111], ["O", 0.8391, 0.0413, 0.8924], ["O", 0.5642, 0.1625, 0.7762], ["O", 0.6331, 0.8536, 0.8812], ["Nb", 0.3264, 0.205, 0.6561], ["O", 0.9692, 0.6641, 0.8324], ["O", 0.202, 0.5305, 0.9596], ["O", 0.3519, 0.8651, 0.5928], ["O", 0.2058, 0.726, 0.4767], ["O", 0.3437, 0.4125, 0.7999], ["Nb", 0.9196, 0.3903, 0.7778], ["O", 0.5442, 0.0379, 0.5696], ["Nb", 0.977, 0.8124, 0.8002], ["O", 0.2541, 0.9569, 0.9531], ["O", 0.4098, 0.6526, 0.7651], ["O", 0.0773, 0.3751, 0.7907], ["O", 0.9927, 0.7871, 0.7436], ["O", 0.5017, 0.2497, 0.5282], ["Tm", 0.1985, 0.3186, 0.8413], ["O", 0.5075, 0.314, 0.8605], ["O", 0.873, 0.3723, 0.4423], ["O", 0.6816, 0.2477, 0.6584], ["Nb", 0.7496, 0.8251, 0.5257], ["O", 0.6913, 0.0217, 0.9601], ["O", 0.2395, 0.9552, 0.5287], ["Tm", 0.6753, 0.2753, 0.8269], ["O", 0.9932, 0.2727, 0.8796], ["O", 0.36, 0.3798, 0.9943], ["Nb", 0.8174, 0.3352, 0.672], ["O", 0.1322, 0.9063, 0.6425], ["O", 0.1228, 0.1272, 0.4393], ["Nb", 0.7894, 0.6181, 0.833], ["O", 0.4633, 0.2394, 0.6231], ["O", 0.7554, 0.9967, 0.5228], ["O", 0.7901, 0.7834, 0.8068], ["O", 0.8695, 0.8743, 0.9864], ["O", 0.0572, 0.5331, 0.6685], ["O", 0.8976, 0.5395, 0.7534], ["O", 0.7349, 0.6201, 0.8863], ["Nb", 0.1152, 0.5914, 0.9125], ["O", 0.3817, 0.8678, 0.4495], ["O", 0.4963, 0.8001, 0.6842], ["O", 0.9031, 0.9818, 0.8068]]}, "structure_after_r2scan": {"lattice_angstrom": [[10.88, 0.0, 0.0], [0.0, 10.88, 0.0], [0.0, 0.0, 31.839]], "sites_fractional": [["Si", 0.0226, 0.0218, 0.4245], ["Si", 0.2241, 0.2291, 0.424], ["Si", 0.9859, 0.4738, 0.429], ["Si", 0.2774, 0.7735, 0.4315], ["Si", 0.4868, 0.9804, 0.432], ["Si", 0.7743, 0.2741, 0.427], ["Si", 0.5365, 0.5195, 0.4164], ["Si", 0.7282, 0.7288, 0.4217], ["Si", 0.1219, 0.3738, 0.383], ["Si", 0.3799, 0.1235, 0.3878], ["Si", 0.1357, 0.8774, 0.3855], ["Si", 0.3731, 0.6269, 0.3863], ["Si", 0.6394, 0.3725, 0.3791], ["Si", 0.8748, 0.1255, 0.3852], ["Si", 0.6218, 0.8779, 0.3842], ["Si", 0.8843, 0.624, 0.3865], ["Si", 0.9979, 0.2486, 0.3407], ["Si", 0.2557, 0.0023, 0.3418], ["Si", 0.0053, 0.752, 0.3432], ["Si", 0.2496, 0.501, 0.3424], ["Si", 0.5009, 0.2483, 0.3421], ["Si", 0.7494, 0.0014, 0.3422], ["Si", 0.4972, 0.7514, 0.3416], ["Si", 0.7604, 0.5057, 0.34], ["Si", 0.125, 0.125, 0.299], ["Si", 0.375, 0.375, 0.299], ["Si", 0.125, 0.625, 0.299], ["Si", 0.375, 0.875, 0.299], ["Si", 0.625, 0.125, 0.299], ["Si", 0.875, 0.375, 0.299], ["Si", 0.625, 0.625, 0.299], ["Si", 0.875, 0.875, 0.299], ["Si", 0.0, 0.0, 0.2563], ["Si", 0.25, 0.25, 0.2563], ["Si", 0.0, 0.5, 0.2563], ["Si", 0.25, 0.75, 0.2563], ["Si", 0.5, 0.0, 0.2563], ["Si", 0.75, 0.25, 0.2563], ["Si", 0.5, 0.5, 0.2563], ["Si", 0.75, 0.75, 0.2563], ["Si", 0.125, 0.375, 0.2136], ["Si", 0.375, 0.125, 0.2136], ["Si", 0.125, 0.875, 0.2136], ["Si", 0.375, 0.625, 0.2136], ["Si", 0.625, 0.375, 0.2136], ["Si", 0.875, 0.125, 0.2136], ["Si", 0.625, 0.875, 0.2136], ["Si", 0.875, 0.625, 0.2136], ["Si", 0.0, 0.25, 0.1709], ["Si", 0.25, 0.0, 0.1709], ["Si", 0.0, 0.75, 0.1709], ["Si", 0.25, 0.5, 0.1709], ["Si", 0.5, 0.25, 0.1709], ["Si", 0.75, 0.0, 0.1709], ["Si", 0.5, 0.75, 0.1709], ["Si", 0.75, 0.5, 0.1709], ["Si", 0.125, 0.125, 0.1281], ["Si", 0.375, 0.375, 0.1281], ["Si", 0.125, 0.625, 0.1281], ["Si", 0.375, 0.875, 0.1281], ["Si", 0.625, 0.125, 0.1281], ["Si", 0.875, 0.375, 0.1281], ["Si", 0.625, 0.625, 0.1281], ["Si", 0.875, 0.875, 0.1281], ["Si", 0.9992, 0.9989, 0.086], ["Si", 0.2505, 0.2487, 0.0853], ["Si", 0.995, 0.5029, 0.0849], ["Si", 0.2469, 0.7537, 0.0848], ["Si", 0.4989, 0.0002, 0.0838], ["Si", 0.7487, 0.2509, 0.0851], ["Si", 0.4963, 0.5042, 0.0871], ["Si", 0.7486, 0.7503, 0.0857], ["Si", 0.1184, 0.3731, 0.0445], ["Si", 0.3742, 0.1245, 0.0398], ["Si", 0.1187, 0.8734, 0.0411], ["Si", 0.3719, 0.6274, 0.0435], ["Si", 0.622, 0.3819, 0.0451], ["Si", 0.8699, 0.1198, 0.0435], ["Si", 0.6221, 0.8701, 0.0419], ["Si", 0.8712, 0.629, 0.041], ["Si", 0.0169, 0.2237, 0.0043], ["Si", 0.2213, 0.0203, 0.9999], ["Si", 0.9747, 0.7703, 0.9967], ["Si", 0.2602, 0.4831, 0.0049], ["Si", 0.474, 0.287, 0.0039], ["Si", 0.7676, 0.9745, 0.001], ["Si", 0.5132, 0.7276, 0.9992], ["Si", 0.7213, 0.5238, 0.0015], ["O", 0.0567, 0.5117, 0.4708], ["O", 0.0423, 0.9507, 0.5686], ["O", 0.9656, 0.5141, 0.9058], ["O", 0.1161, 0.1364, 0.8268], ["O", 0.5239, 0.0483, 0.6627], ["O", 0.8939, 0.2919, 0.7243], ["O", 0.3113, 0.9817, 0.8575], ["Nb", 0.4488, 0.2713, 0.7669], ["O", 0.9729, 0.7599, 0.6371], ["O", 0.7155, 0.2226, 0.4713], ["O", 0.4615, 0.7707, 0.9542], ["O", 0.5069, 0.067, 0.9039], ["Nb", 0.2413, 0.0169, 0.8015], ["Tm", 0.5647, 0.6851, 0.9065], ["O", 0.737, 0.0069, 0.6392], ["O", 0.2738, 0.2908, 0.4687], ["O", 0.3541, 0.9359, 0.7685], ["Nb", 0.6553, 0.9189, 0.6897], ["O", 0.8186, 0.4453, 0.8208], ["O", 0.9211, 0.7346, 0.521], ["O", 0.7185, 0.2009, 0.5695], ["O", 0.1959, 0.7476, 0.8931], ["Tm", 0.9168, 0.6575, 0.6924], ["O", 0.1922, 0.4951, 0.8747], ["O", 0.03, 0.7139, 0.9543], ["O", 0.2876, 0.2385, 0.8977], ["O", 0.7954, 0.5021, 0.6718], ["O", 0.5302, 0.2665, 0.9568], ["O", 0.7551, 0.2961, 0.8905], ["O", 0.5718, 0.399, 0.7817], ["Nb", 0.9621, 0.6967, 0.5809], ["Tm", 0.6911, 0.9674, 0.7919], ["Nb", 0.1583, 0.9616, 0.6962], ["O", 0.57, 0.8848, 0.748], ["Nb", 0.4169, 0.8046, 0.7298], ["O", 0.2721, 0.1253, 0.6062], ["O", 0.2241, 0.3349, 0.6509], ["Nb", 0.6081, 0.1223, 0.6179], ["O", 0.4582, 0.6019, 0.8568], ["O", 0.1246, 0.7131, 0.5599], ["Tm", 0.4447, 0.9047, 0.5287], ["O", 0.2749, 0.08, 0.688], ["Nb", 0.6534, 0.1426, 0.5205], ["O", 0.1308, 0.8767, 0.8173], ["Tm", 0.0838, 0.8638, 0.5081], ["O", 0.1642, 0.4507, 0.5744], ["Nb", 0.9603, 0.1275, 0.854], ["O", 0.9426, 0.5344, 0.5911], ["O", 0.252, 0.816, 0.7086], ["O", 0.9605, 0.3049, 0.6318], ["Nb", 0.8759, 0.3722, 0.9204], ["O", 0.7669, 0.7978, 0.4641], ["Tm", 0.9296, 0.0962, 0.7451], ["O", 0.9898, 0.0224, 0.6859], ["Nb", 0.2238, 0.9715, 0.5856], ["O", 0.7739, 0.4552, 0.96], ["O", 0.5312, 0.0287, 0.4787], ["Nb", 0.6779, 0.0108, 0.8995], ["O", 0.8738, 0.2186, 0.8036], ["O", 0.6404, 0.6122, 0.799], ["O", 0.953, 0.2777, 0.9618], ["O", 0.6002, 0.7827, 0.5298], ["Nb", 0.4516, 0.2276, 0.9049], ["O", 0.1225, 0.0331, 0.7531], ["O", 0.9746, 0.9578, 0.4663], ["O", 0.7543, 0.0168, 0.7298], ["Tm", 0.1746, 0.5649, 0.5185], ["Nb", 0.4746, 0.5457, 0.803], ["O", 0.3575, 0.4967, 0.5239], ["Nb", 0.0877, 0.4287, 0.624], ["O", 0.7615, 0.7939, 0.6851], ["O", 0.6285, 0.6225, 0.4358], ["O", 0.8155, 0.8164, 0.5821], ["O", 0.3238, 0.1802, 0.7973], ["O", 0.619, 0.6232, 0.9805], ["Nb", 0.4078, 0.3606, 0.4974], ["O", 0.6686, 0.0856, 0.8445], ["O", 0.5028, 0.4284, 0.4562], ["Tm", 0.9276, 0.9473, 0.6245], ["O", 0.0694, 0.002, 0.8907], ["Nb", 0.208, 0.9188, 0.8992], ["O", 0.1207, 0.1265, 0.988], ["O", 0.4133, 0.2733, 0.71], ["O", 0.8512, 0.0448, 0.8911], ["O", 0.5762, 0.1651, 0.7759], ["O", 0.6456, 0.8525, 0.8855], ["Nb", 0.344, 0.2162, 0.6543], ["O", 0.969, 0.6685, 0.828], ["O", 0.2064, 0.5357, 0.9605], ["O", 0.3573, 0.8725, 0.5886], ["O", 0.2158, 0.7305, 0.476], ["O", 0.3528, 0.4157, 0.798], ["Nb", 0.9294, 0.3967, 0.7757], ["O", 0.5487, 0.042, 0.5669], ["Nb", 0.9778, 0.8184, 0.7969], ["O", 0.2612, 0.9619, 0.954], ["O", 0.4155, 0.6564, 0.7608], ["O", 0.0864, 0.3812, 0.7895], ["O", 0.9926, 0.7948, 0.7405], ["O", 0.5056, 0.2516, 0.5258], ["Tm", 0.2088, 0.3229, 0.8403], ["O", 0.5123, 0.3117, 0.8599], ["O", 0.8757, 0.3764, 0.441], ["O", 0.7002, 0.2505, 0.6546], ["Nb", 0.7593, 0.8295, 0.5231], ["O", 0.7006, 0.0306, 0.9595], ["O", 0.2502, 0.9691, 0.5251], ["Tm", 0.684, 0.2804, 0.8267], ["O", 0.9992, 0.2765, 0.8781], ["O", 0.3642, 0.3831, 0.9914], ["Nb", 0.831, 0.3423, 0.6692], ["O", 0.1447, 0.9232, 0.6388], ["O", 0.1229, 0.1282, 0.4388], ["Nb", 0.7905, 0.6243, 0.8287], ["O", 0.48, 0.2521, 0.6213], ["O", 0.7592, 0.001, 0.5198], ["O", 0.791, 0.7935, 0.8045], ["O", 0.8703, 0.8747, 0.9847], ["O", 0.0682, 0.5416, 0.6654], ["O", 0.9095, 0.5439, 0.7499], ["O", 0.7376, 0.6183, 0.882], ["Nb", 0.1221, 0.5959, 0.9132], ["O", 0.3888, 0.8697, 0.4481], ["O", 0.5049, 0.8063, 0.6804], ["O", 0.9083, 0.9895, 0.8037]]}, "definitions": "The barrier for holes is the channel's valence edge less the insulator's, and that for electrons is the insulator's conduction edge less the channel's. By our own rule, the glass's valence edge passes over one filled level for every 20 anions, which in oxides usually puts it 0.2 to 0.7 eV under the highest, and with nitrogen can put it further. Its conduction edge passes over up to as many empty levels that are spread over fewer than ten atoms.", "notes_on_the_results": {"why_null": "Most of this design's stacks have no gap, so charge can cross their interfaces and pin the line-up. The mean barriers are left null, as are those of each stack with no gap."}, "run_times": ["r²SCAN and HSE06 on the channel's crystal in our DFT code (8 atoms): 26 s on 16 vCPUs (Intel Xeon).", "melt, quench and vibrations of the glass with PET-MAD, 6 runs (96 atoms): 932 to 2,801 s each on 4 vCPUs (AMD EPYC, Intel Xeon).", "r²SCAN relaxation of the glass in our DFT code, 6 runs (96 atoms): 214 to 690 s each on 16 vCPUs (AMD EPYC, Intel Xeon).", "levels of the glass in our DFT code, once with HSE06 and twice with dielectric-dependent PBE0, 6 runs (96 atoms): 228 to 681 s each on 16 vCPUs (AMD EPYC).", "melt and quench of the insulator on the channel with PET-MAD, 10 runs (213 atoms): 555 to 1,135 s each on 16 vCPUs (AMD EPYC, Intel Xeon).", "r²SCAN relaxation of the stack in our DFT code, 10 runs (213 atoms): 129 to 324 s each on 16 vCPUs (AMD EPYC, Intel Xeon)."]}